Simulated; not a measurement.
{"formula": "Sc2InGa2", "space_group": "P4/mbm", "property": "orbital make-up of the electronic states", "method": {"name": "r²SCAN, with Löwdin's projections of the states", "program": "our DFT code", "known_error": "In our tests on 61 crystals, our DFT code and VASP agreed within 0.05 eV on a centre and 1 point on a share nine times in ten, but another choice of orbitals often changes a share by 10 to 60% of itself, and typically moves a centre by 0.1 eV, or by 0.3 for an early metal's d and 0.7 for a metal's p."}, "notes": ["Our DFT code projects the states on free atoms' orbitals, made orthogonal by Löwdin's method, and our own script averages over energy, so counts and shares are approximate.", "A shell's centre is the mean energy of the middle 80% of its filled states, over all its element's atoms, and its marks are the means around their 10% and 90% points. Its count includes its share of the bonds, so a formally empty shell has one too.", "Energies are from the Fermi level, and states are counted down to −17 eV. A shell may have gaps between its marks, so its centre is a mean and needn't be a level. Weight in a distant band can pull a mark far out, and the centre too.", "Densities of states are of both spins, and are converged to about 5%, except beside narrow peaks and in dips. Those at the Fermi level are averaged over about 0.1 eV, so beside a steep edge they take in its tail.", "The rest of the states lies in shells that aren't named, such as most elements' outer s, or in no orbital, as between the atoms. Most metals' empty p shells aren't projected on, so their neighbours' counts and shares take in part of that weight.", "The d shell of Sc is wide enough to take in part of the neighbours' states, so its weight in the filled states and at the Fermi level can be too high.", "These states are calculated without spin–orbit coupling, which would split In 5p."], "values": {"filled_shells": {"Sc 3d": {"electrons_per_atom": 1.8, "centre_eV": -1.56, "lower_mark_eV": -5.5, "upper_mark_eV": -0.2}, "In 5s": {"electrons_per_atom": 1.0, "centre_eV": -6.38, "lower_mark_eV": -9.2, "upper_mark_eV": -2.7}, "In 5p": {"electrons_per_atom": 2.3, "centre_eV": -3.14, "lower_mark_eV": -7.6, "upper_mark_eV": -0.8}, "Ga 4s": {"electrons_per_atom": 1.1, "centre_eV": -6.78, "lower_mark_eV": -9.2, "upper_mark_eV": -2.7}, "Ga 4p": {"electrons_per_atom": 2.5, "centre_eV": -2.74, "lower_mark_eV": -7.1, "upper_mark_eV": -0.6}}, "states_at_the_fermi_level_per_eV_per_atom": 0.55, "mean_states_per_eV_per_atom_in_ranges_from_the_fermi_level": {"−1.5 to 0 eV": 0.61, "−0.3 to 0 eV": 0.54, "0 to 0.3 eV": 0.44, "0 to 1.5 eV": 0.56}, "shares_at_the_fermi_level_percent": {"Sc 3d": 61, "Ga 4p": 24, "In 5p": 7, "Ga 4s": 2, "In 5s": 2, "the rest": 4}, "states_at_the_fermi_level_per_eV_per_atom_of_its_element": {"Sc 3d": 0.84, "In 5s": 0.051, "In 5p": 0.18, "Ga 4s": 0.034, "Ga 4p": 0.32}}, "structure": {"cell": {"a": 6.944, "c": 4.109}, "sites": [["Sc", "4g", 0.1712, 0.6712, 0], ["In", "2b", 0, 0, 0.5], ["Ga", "4h", 0.3742, 0.8742, 0.5]], "relaxed_in": "r²SCAN", "starting_structure": "a calculated one from the Alexandria database"}, "ground_state": {"method": "r²SCAN", "program": "our DFT code", "energy_above_hull_meV_per_atom": 0, "magnetic_order": "none"}, "notes_on_the_results": {"notes": ["Within 1.5 eV of the Fermi level the density of states, per eV and atom and averaged over about 0.1 eV, is highest (1.18) at +1.35 eV. Within 1.5 eV of the Fermi level it is lowest (0.34) at +0.40 eV."]}, "run_times": {"this_property": ["Our DFT code, r²SCAN single point with density of states (10 atoms, 225 k-points, 1,600-point k-mesh for the density of states): 16 s on 16 vCPUs (AMD EPYC)."]}}